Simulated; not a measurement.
{"formula": "TiCoPdAl", "space_group": "F-43m", "property": "altermagnetism and spin splitting", "method": {"name": "r²SCAN", "program": "dft", "known_error": "Its classing of a given order agreed with a second analysis for all 137 antiferromagnets in our tests, so it is as sure as the calculated order and structure."}, "notes": ["The remaining notes are on the crystal's structure and ground state.", "r²SCAN puts the magnetic metals Cr, Fe and Co too low in energy beside many of their compounds, so one that has been made can seem unstable, most of all where that element is among its competing phases.", "r²SCAN can give a metal moments that are too large, or that the real one lacks, and can choose the wrong order."], "caution": "The crystal's structure or ground state is in some doubt; see the notes after the results.", "values": {"is_altermagnet": false, "largest_spin_moment_within_a_sphere_μB": 1.6}, "structure": {"cell": {"a": 6.056}, "sites": [["Ti", "4a", 0, 0, 0], ["Co", "4c", 0.25, 0.25, 0.25], ["Pd", "4d", 0.75, 0.75, 0.75], ["Al", "4b", 0.5, 0.5, 0.5]], "relaxed_in": "r²SCAN", "starting_structure": "a calculated one from the Open Quantum Materials Database"}, "ground_state": {"method": "r²SCAN", "program": "dft", "energy_above_hull_meV_per_atom": 32, "magnetic_order": "antiferromagnetic"}, "notes_on_the_results": {"notes": ["In the calculated order, spins are opposed in 2/3 of the Co–Co pairs at 4.28 Å and in 1/3 at 6.06 Å. The real crystal's pattern can be another.", "It isn't an altermagnet, since a translation takes one spin's atoms to the other's, which makes the two spins' bands the same at every k-point. None of the orders that were searched is one.", "The remaining notes are on the crystal's structure and ground state.", "In its magnetic order, a distortion strains the crystal by up to 1.7%, which is averaged out in the structure that is given."]}}